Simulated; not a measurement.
{"formula": "C18H28N2O2", "space_group": "P-1", "property": "refractive index and optical absorption", "method": {"name": "r²SCAN+rVV10 by independent particles, moved to HSE06's gap, without excitons, local fields, phonons or spin–orbit coupling", "program": "dft", "known_error": "In our tests on three crystals of molecules or rare-gas atoms the refractive index was 6 to 9% too high, partly because their relaxed cells are denser than the measured ones."}, "notes": ["Local fields, which are strong in a molecule or a molecular ion, would lower the index most along its bonds, and can halve the birefringence, though they hardly changed a carbonate's.", "The onsets rest on HSE06's gap, which is too narrow in such crystals, and leave out excitons, which lower a real edge and so take back much of that error, or reverse it. In our two tests, that gap lay 0.3 and 0.4 eV above the measured edge of absorption.", "Coordinates of k are in the reciprocal axes of the conventional cell.", "The remaining notes are on the crystal's structure and ground state.", "In a crystal of molecules, the gap in r²SCAN+rVV10 was typically 35 to 45% narrower than by G₀W₀ in our tests."], "caution": "Some of these results are doubtful; see the notes after them.", "structure": {"cell": {"a": 6.072, "b": 8.109, "c": 8.548, "alpha": 70.68, "beta": 81.69, "gamma": 80.09}, "sites": [["C", "2i", -0.0029, 0.1992, 0.1028], ["C", "2i", 0.0392, 0.1687, 0.2819], ["C", "2i", 0.2156, 0.1691, 0.9972], ["C", "2i", 0.24, 0.2461, 0.4658], ["C", "2i", 0.333, 0.5549, 0.3902], ["C", "2i", 0.3824, 0.2821, 0.0124], ["C", "2i", 0.3776, 0.376, 0.4819], ["C", "2i", 0.4153, 0.2459, 0.1938], ["C", "2i", 0.4548, 0.6761, 0.4098], ["H", "2i", 0.0831, 0.6653, 0.9502], ["H", "2i", 0.1162, 0.7999, 0.6449], ["H", "2i", 0.1009, 0.0279, 0.3401], ["H", "2i", 0.1205, 0.888, 0.8986], ["H", "2i", 0.0751, 0.2597, 0.5352], ["H", "2i", 0.1408, 0.5049, 0.2607], ["H", "2i", 0.1836, 0.1992, 0.8674], ["H", "2i", 0.2866, 0.0295, 0.0419], ["H", "2i", 0.3214, 0.1102, 0.5213], ["H", "2i", 0.3187, 0.4219, 0.9582], ["H", "2i", 0.419, 0.8138, 0.3365], ["H", "2i", 0.4917, 0.1074, 0.2468], ["H", "2i", 0.4696, 0.6707, 0.7932], ["H", "2i", 0.4553, 0.7409, 0.0561], ["O", "2i", 0.1723, 0.6129, 0.2812], ["N", "2i", 0.2025, 0.2779, 0.2916]], "relaxed_in": "r²SCAN+rVV10", "starting_structure": "a measured one from the Crystallography Open Database"}, "values": {"refractive_index_at_long_wavelengths": 1.69, "electronic_permittivity": 2.86, "refractive_index_at_589_nm": 1.72, "refractive_index_at_589_nm_by_polarisation": {"at 43° from c": 1.59, "at 37° from b": 1.77, "at 36° from a": 1.79}, "birefringence_at_long_wavelengths": 0.167, "birefringence_at_589_nm": 0.191, "abbe_number": 32, "onset_of_direct_absorption_at_1_per_μm_eV": 4.42, "onset_above_band_gap_eV": 0.18, "onset_of_direct_absorption_at_10_per_μm_eV": 4.44, "direct_absorption_at_589_nm_per_μm": 0, "efficiency_of_an_ideal_solar_cell_0.5_μm_thick_by_direct_absorption_percent": 0.0}, "ground_state": {"method": "r²SCAN+rVV10", "program": "dft", "energy_above_hull_meV_per_atom": 120, "magnetic_order": "none"}, "notes_on_the_results": {"notes": ["Every transition is moved up by 0.82 eV, which makes the least direct gap 4.42 eV, as in HSE06. The band gap in HSE06 is 4.24 eV, and without phonons nothing is absorbed between the two.", "The transition across r²SCAN+rVV10's least direct gap, at the zone-boundary point k = (0.5, 0.5, 0), is weak: its Kane energy 2|p|²/m is 0.70 eV, as a mean over polarisations. The first transition at that point whose mean Kane energy is 1 eV or more lies 0.89 eV higher. But absorption is strong just above that gap, so the transition across the least direct gap doesn't describe the edge.", "Some polarisation reaches 1 per μm at 4.42 eV, but from 4.79 to 5.14 eV none does, and only at 6.43 eV do they all. The first polarisation lies at 14° from b and the last at 36° from c, 79° apart. In between, the strongest absorption falls back to 0.00 per μm, at 4.90 eV.", "Up to 11 eV, the mean ε₂, smoothed by 0.1 eV, has peaks of 1.7 at 4.6 eV, 2.4 at 5.3 eV, 1.2 at 5.8 eV and 2.0 at 6.8 eV.", "A weaker band lies below the main absorption, and the onset at 1 per μm may be either's.", "The remaining notes are on the crystal's structure and ground state.", "Its volume ends 8% smaller than in the measured structure from which it began. The calculation leaves out thermal and zero-point expansion."]}, "run_times": {"this_property": ["HSE06 single point with band energies (50 atoms, 12 k-points, bands at 4 k-points): 21 s on 16 vCPUs (AMD EPYC).", "r²SCAN+rVV10 single point with independent-particle optics (50 atoms, 45 k-points, 167 bands, k·p interpolation between the k-points): 29 s on 16 vCPUs (AMD EPYC).", "r²SCAN+rVV10 single point with independent-particle optics (50 atoms, 45 k-points, 1 k-point for the optics, 71 empty bands): 14 s on 16 vCPUs (AMD EPYC).", "Together these used 17 vCPU-minutes."]}}